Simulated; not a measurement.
{"property": "binding energies and charge levels of a defect pair", "host": "β-Si₃N₄", "formula": "Si3N4", "space_group": "P6_3/m", "defect": "a vacancy of N next to a vacancy of Si", "symbol": "v_N–v_Si", "method": "The defects' values and the gaps are calculated by DFT, and not measured. The main ones are the hybrid HSE06's, with PBE0's and r²SCAN's beside them where those were obtained. The program is the DFT code, a plane-wave PAW code, at 420 eV, with one mean-value k-point in each supercell. In every functional the cell is held at r²SCAN's lattice, and the host's sites and the distances between them are r²SCAN's. At each charge r²SCAN relaxed many starts in the small cell (sites, bonds made or broken, spins and random moves), and the best of those in the main cell. HSE06 then relaxed the best few at the charges that might be stable, with further starts where a carrier might settle on one atom. PBE0, whose gap is wider, relaxed HSE06's lowest states again. Charged cells have Kumagai and Oba's correction (Phys. Rev. B 89, 195205), by our own code, with the static permittivity. Band edges are the perfect crystal's in the same functional, a hybrid's from a coarse mesh plus r²SCAN's change to a fine one, and they aren't shifted to the measured gap. As a check of the size, r²SCAN's lowest structures were relaxed again in the large cell. There is no spin–orbit coupling, dispersion term or vibrational energy. Each run's spin is collinear and fixed. Open shells with no net spin were tried only on dangling bonds in a covalent crystal, or where some moments had turned over by themselves. Holes on separate anions were mostly tried only with parallel spins, so their net spin is undecided.", "known_error": "Against 60 measured levels of pairs, most of them in Si and none a deep one in an oxide, this method's HSE06 missed by 0.09 eV on average and by at most 0.42, so close levels or spins may be in the wrong order, and 14 of the 60 came out metastable or at or beyond a band's edge. Against 18 measured binding energies HSE06 missed by 0.21 eV on average and by at most 0.74, nearly always binding too strongly. Other functionals' values weren't checked against measurements. Levels in wide-gap oxides and nitrides are probably less sure, since they move with the share of exact exchange. The large cell moved about 95% of r²SCAN's levels and bindings by 0.09 eV or less, though it tends to move a layered host's further. Searching 61 defects again, with three times the random moves, found a lower state in HSE06 for 5 of them, by 0.2 to 0.5 eV, and at 7 of 183 stable charges.", "definitions": "The two parts are nearest neighbours of their kinds of site, and an interstitial lies beside its partner or on an atom beside it. A binding energy is the separate parts' energy less the pair's, so it's positive where they attract. At a fixed charge the parts share it in the cheapest way that their counted states allow, which may leave a hole (h⁺) or an electron (e⁻) to the crystal. At a given Fermi level each has its own stable charge, and electrons come and go at that level. A neutral defect is the lowest of its neutral state and its charged ones with their carriers given to the crystal, at the band's edge or self-trapped. Each charge has the lowest sites, shape and spin that were found for it, so a level may join states on unlike sites. Levels are thermodynamic. Stable charges, structures and unlabelled values are HSE06's. A level at or just beyond an edge is of a localised state, and may lie inside the real gap, above all where HSE06's is too narrow. Another functional's values are for the same charges, from its own valence band, and may lie outside its own gap. They're left out where no such state was obtained in it, or its lowest isn't counted. A state isn't counted if a carrier has over 30% of its weight spread on the far half of the atoms, so shallow, hydrogen-like levels are missing, and such a donor or acceptor shows as charged across the gap. Nor is one in which the host breaks down at an extreme charge, by joining its anions with more holes than the parts bring or by further atoms leaving their sites, though most that have a milder charge's shape do count, as do most pairs with v_O at +2. Such states weren't searched in full. A state's energy is its cell's less the perfect cell's, with its electrons exchanged at the valence band's top and no reservoir for its atoms. Its nearest atoms are in Å from its middle. An atom's moment is the spin in its share of the cell, which can be a neighbour's dangling bond's. A small v is a vacancy.", "notes_with_values_in_HSE06_unless_they_name_another_method": ["Some of these results are doubtful; see the notes after them."], "band_gap_eV": {"HSE06": 5.78, "PBE0": 6.54, "r2SCAN": 4.99}, "binding_energies": {"at_fixed_charge": [{"reaction": "v_N(+2) + v_Si(0) → v_N–v_Si(+2)", "doubt": "Undecided, since in HSE06 it would move by -1.0 eV with the rearranged states that aren't counted.", "binding_eV": {"HSE06": 3.87, "PBE0": 3.88, "r2SCAN": 3.97, "r2SCAN_in_the_large_cell": 3.88}}, {"reaction": "v_N(+1) + v_Si(0) → v_N–v_Si(+1)", "binding_eV": {"HSE06": 3.54, "PBE0": 3.55, "r2SCAN": 3.69, "r2SCAN_in_the_large_cell": 3.58}}, {"reaction": "v_N(+1) + v_Si(-1) → v_N–v_Si(0)", "binding_eV": {"HSE06": 3.76, "PBE0": 3.78, "r2SCAN": 3.91, "r2SCAN_in_the_large_cell": 3.75}}, {"reaction": "v_N(+1) + v_Si(-2) → v_N–v_Si(-1)", "binding_eV": {"HSE06": 4.14, "PBE0": 4.15, "r2SCAN": 4.04, "r2SCAN_in_the_large_cell": 4.06}}, {"reaction": "v_N(-1) + v_Si(-2) → v_N–v_Si(-3)", "binding_eV": {"HSE06": 5.18, "PBE0": 5.2, "r2SCAN": 5.4, "r2SCAN_in_the_large_cell": 5.31}}], "by_fermi_level_in_HSE06": [{"fermi_level": "the valence band's top", "reaction": "v_N(+3) + v_Si(0) + e⁻ → v_N–v_Si(+2)", "doubt": "Undecided, since in HSE06 it would move by -1.3 eV with the rearranged states that aren't counted.", "binding_eV": {"HSE06": 2.81}}, {"fermi_level": "mid-gap", "reaction": "v_N(0) + v_Si(-2) + e⁻ → v_N–v_Si(-3)", "binding_eV": {"HSE06": 5.06}}, {"fermi_level": "the conduction band's bottom", "reaction": "v_N(-3) + v_Si(-4) → v_N–v_Si(-3) + 4 e⁻", "binding_eV": {"HSE06": -1.01}}], "between_neutral_defects_in_HSE06": {"binding_eV": {"HSE06": 5.4}, "with_their_carriers_in_the_crystal": []}}, "stable_charges_in_HSE06": [2, 1, 0, -1, -3], "charge_transition_levels": [{"transition": "(+2/+1)", "above_valence_band_eV": {"HSE06": 0.38, "PBE0": 0.76, "r2SCAN": -0.23, "r2SCAN_in_the_large_cell": -0.21}, "below_conduction_band_in_HSE06_eV": 5.4}, {"transition": "(+1/0)", "above_valence_band_eV": {"HSE06": 0.99, "PBE0": 1.37, "r2SCAN": 0.43, "r2SCAN_in_the_large_cell": 0.46}, "below_conduction_band_in_HSE06_eV": 4.79}, {"transition": "(0/-1)", "above_valence_band_eV": {"HSE06": 1.31, "PBE0": 1.7, "r2SCAN": 1.01, "r2SCAN_in_the_large_cell": 0.88}, "below_conduction_band_in_HSE06_eV": 4.46}, {"transition": "(-1/-3)", "above_valence_band_eV": {"HSE06": 2.4, "PBE0": 2.79, "r2SCAN": 1.66, "r2SCAN_in_the_large_cell": 1.72}, "below_conduction_band_in_HSE06_eV": 3.37}], "levels_of_metastable_charges_between": [{"transition": "(-1/-2)", "above_valence_band_eV": {"HSE06": 2.41, "PBE0": 2.79, "r2SCAN": 1.4, "r2SCAN_in_the_large_cell": 1.48}, "below_conduction_band_in_HSE06_eV": 3.37}, {"transition": "(-2/-3)", "above_valence_band_eV": {"HSE06": 2.4, "PBE0": 2.78, "r2SCAN": 1.92, "r2SCAN_in_the_large_cell": 1.95}, "below_conduction_band_in_HSE06_eV": 3.37}], "levels_at_or_just_beyond_an_edge_in_HSE06": [{"transition": "(-3/-4)", "above_valence_band_eV": {"HSE06": 6.06, "r2SCAN": 5.42}, "below_conduction_band_in_HSE06_eV": -0.29}], "parts_alone": {"v_N": {"stable_charges_in_HSE06": [3, 1, 0, -1, -2, -3], "charge_transition_levels": [{"transition": "(+3/+1)", "above_valence_band_eV": {"HSE06": 0.55, "PBE0": 0.94, "r2SCAN": -0.11, "r2SCAN_in_the_large_cell": -0.09}, "below_conduction_band_in_HSE06_eV": 5.22}, {"transition": "(+1/0)", "above_valence_band_eV": {"HSE06": 2.85, "PBE0": 3.23, "r2SCAN": 2.21, "r2SCAN_in_the_large_cell": 2.21}, "below_conduction_band_in_HSE06_eV": 2.93}, {"transition": "(0/-1)", "above_valence_band_eV": {"HSE06": 3.01, "PBE0": 3.39, "r2SCAN": 2.47, "r2SCAN_in_the_large_cell": 2.47}, "below_conduction_band_in_HSE06_eV": 2.77}, {"transition": "(-1/-2)", "above_valence_band_eV": {"HSE06": 5.05, "PBE0": 5.44, "r2SCAN": 4.34, "r2SCAN_in_the_large_cell": 4.34}, "below_conduction_band_in_HSE06_eV": 0.73}, {"transition": "(-2/-3)", "above_valence_band_eV": {"HSE06": 5.42, "PBE0": 5.81, "r2SCAN": 4.84, "r2SCAN_in_the_large_cell": 4.86}, "below_conduction_band_in_HSE06_eV": 0.36}], "levels_of_metastable_charges_between": [{"transition": "(+3/+2)", "above_valence_band_eV": {"HSE06": 1.06, "PBE0": 1.45, "r2SCAN": 0.28, "r2SCAN_in_the_large_cell": 0.32}, "below_conduction_band_in_HSE06_eV": 4.71}, {"transition": "(+2/+1)", "above_valence_band_eV": {"HSE06": 0.05, "PBE0": 0.43, "r2SCAN": -0.51, "r2SCAN_in_the_large_cell": -0.51}, "below_conduction_band_in_HSE06_eV": 5.73}]}, "v_Si": {"stable_charges_in_HSE06": [0, -1, -2, -3, -4], "charge_transition_levels": [{"transition": "(0/-1)", "above_valence_band_eV": {"HSE06": 1.21, "PBE0": 1.6, "r2SCAN": 0.64, "r2SCAN_in_the_large_cell": 0.64}, "below_conduction_band_in_HSE06_eV": 4.56}, {"transition": "(-1/-2)", "above_valence_band_eV": {"HSE06": 1.69, "PBE0": 2.08, "r2SCAN": 1.14, "r2SCAN_in_the_large_cell": 1.18}, "below_conduction_band_in_HSE06_eV": 4.08}, {"transition": "(-2/-3)", "above_valence_band_eV": {"HSE06": 3.06, "PBE0": 3.43, "r2SCAN": 2.12, "r2SCAN_in_the_large_cell": 2.25}, "below_conduction_band_in_HSE06_eV": 2.72}, {"transition": "(-3/-4)", "above_valence_band_eV": {"HSE06": 3.39, "PBE0": 3.77, "r2SCAN": 2.85, "r2SCAN_in_the_large_cell": 2.91}, "below_conduction_band_in_HSE06_eV": 2.39}]}}, "states": [{"method": "HSE06", "charge": 3, "stable_for_fermi_levels_eV": null, "net_spin_μB": 2, "structure": "A 4-fold site of Si is empty. A 3-fold site of N is empty. The two empty sites are 1.74 Å apart. Of the host's other atoms, these have drawn together: Si–Si from 3.00 to 2.51 Å, Si–N from 3.11 to 1.92 Å and N–N from 2.91 to 1.56 Å. Its largest moments, in μB, are 0.83 on N and 0.81 on N.", "energy_eV": {"HSE06": 1031.167}, "of_which_Kumagai_Oba_correction_eV": 1.134}, {"method": "HSE06", "charge": 2, "stable_for_fermi_levels_eV": [0.0, 0.38], "net_spin_μB": 3, "structure": "A 4-fold site of Si is empty. A 3-fold site of N is empty. The two empty sites are 1.73 Å apart. Its largest moments, in μB, are 0.85 on N, 0.84 on N and 0.81 on N.", "energy_eV": {"HSE06": 1030.709}, "of_which_Kumagai_Oba_correction_eV": 0.42, "nearest_atoms": ["N 1.66 -1.42 0.00", "N -0.93 -1.48 1.56", "N -0.92 -1.51 -1.58", "Si 2.28 1.80 0.00", "Si -1.83 2.27 0.00"], "next_state_found": {"method": "HSE06", "higher_by_eV": {"HSE06": 0.01}, "net_spin_μB": 1, "structure": "A 4-fold site of Si is empty. A 3-fold site of N is empty. The two empty sites are 1.73 Å apart. Its largest moments, in μB, are 0.84 on N, 0.81 on N and -0.80 on N. With opposed moments it may be a broken-symmetry stand-in, in which case the true spin state and the gaps to other spins may differ."}}, {"method": "HSE06", "charge": 1, "stable_for_fermi_levels_eV": [0.38, 0.99], "net_spin_μB": 2, "structure": "A 4-fold site of Si is empty. A 3-fold site of N is empty. The two empty sites are 1.73 Å apart. Its largest moments, in μB, are 0.80 on N, 0.78 on N and 0.12 on N.", "energy_eV": {"HSE06": 1031.087}, "of_which_Kumagai_Oba_correction_eV": 0.006, "nearest_atoms": ["N -0.68 1.52 1.48", "N -2.06 -0.73 -0.01", "N -0.90 1.56 -1.60", "Si 0.42 -2.87 0.00", "Si 2.87 0.45 0.00"], "next_state_found": {"method": "HSE06", "higher_by_eV": {"HSE06": 0.1}, "net_spin_μB": 2, "structure": "A 4-fold site of Si is empty. A 3-fold site of N is empty. The two empty sites are 1.73 Å apart. Its largest moments, in μB, are 0.78 on N, 0.70 on N and 0.24 on N."}}, {"method": "HSE06", "charge": 0, "stable_for_fermi_levels_eV": [0.99, 1.31], "net_spin_μB": 1, "structure": "A 4-fold site of Si is empty. A 3-fold site of N is empty. The two empty sites are 1.73 Å apart. Its largest moments, in μB, are 0.75 on N.", "energy_eV": {"HSE06": 1032.076}, "of_which_Kumagai_Oba_correction_eV": 0, "nearest_atoms": ["N -0.66 1.52 -1.53", "N -0.66 1.52 1.53", "N -2.06 -0.73 0.00", "Si 2.84 0.44 0.00", "Si 0.42 -2.86 0.00"], "next_state_found": {"method": "HSE06", "higher_by_eV": {"HSE06": 0.11}, "net_spin_μB": 1, "structure": "One N lies between the sites, with 1 N at 1.50 Å and 2 Si at 1.73 to 1.76 Å. A 4-fold site of Si is empty, 2.75 Å from the N. A 3-fold site of N is empty, 1.05 Å from the N. A 3-fold site of N is empty, 3.78 Å from the N. Of the host's other atoms, these have drawn together: Si–N from 3.11 to 1.80 Å. Of the host's other atoms, these have drawn apart: N–Si from 1.73 to 2.59 Å. Its largest moments, in μB, are 0.81 on N."}}, {"method": "HSE06", "charge": -1, "stable_for_fermi_levels_eV": [1.31, 2.4], "net_spin_μB": 0, "structure": "One N lies between the sites, with 1 N at 1.50 Å and 2 Si at 1.73 to 1.77 Å. A 4-fold site of Si is empty, 2.75 Å from the N. A 3-fold site of N is empty, 1.05 Å from the N. A 3-fold site of N is empty, 3.78 Å from the N. Of the host's other atoms, these have drawn together: Si–N from 3.11 to 1.79 Å. Of the host's other atoms, these have drawn apart: N–Si from 1.73 to 2.60 Å.", "energy_eV": {"HSE06": 1033.39}, "of_which_Kumagai_Oba_correction_eV": 0.374, "nearest_atoms": ["N 0.62 1.71 -0.37", "N 1.33 3.02 -0.36", "Si -2.06 -2.40 1.19", "Si -0.16 -1.08 2.46", "Si 1.83 0.47 -0.37", "Si -1.13 1.94 -0.37", "N 1.75 -1.32 -0.36", "N -0.88 -1.37 -1.87"], "next_state_found": {"method": "HSE06", "higher_by_eV": {"HSE06": 0.37}, "net_spin_μB": 0, "structure": "A 4-fold site of Si is empty. A 3-fold site of N is empty. The two empty sites are 1.73 Å apart."}}, {"method": "HSE06", "charge": -2, "stable_for_fermi_levels_eV": null, "net_spin_μB": 1, "structure": "A 4-fold site of Si is empty. A 3-fold site of N is empty. The two empty sites are 1.73 Å apart. Its largest moments, in μB, are 0.75 on N.", "energy_eV": {"HSE06": 1035.797}, "of_which_Kumagai_Oba_correction_eV": 1.192}, {"method": "HSE06", "charge": -3, "stable_for_fermi_levels_eV": [2.4, 5.78], "net_spin_μB": 0, "structure": "A 4-fold site of Si is empty. A 3-fold site of N is empty. The two empty sites are 1.73 Å apart.", "energy_eV": {"HSE06": 1038.199}, "of_which_Kumagai_Oba_correction_eV": 2.377, "nearest_atoms": ["Si -1.06 1.81 0.00", "Si 1.50 1.47 0.00", "N 1.55 -1.50 0.00", "N -1.09 -1.25 1.60", "N -1.09 -1.25 -1.60"], "next_state_found": {"method": "HSE06", "higher_by_eV": {"HSE06": 0.05}, "net_spin_μB": 0, "structure": "A 4-fold site of Si is empty. A 3-fold site of N is empty. The two empty sites are 1.73 Å apart. Of the host's other atoms, these have drawn together: Si–N from 3.11 to 1.85 Å. Of the host's other atoms, these have drawn apart: Si–N from 1.73 to 2.69 Å."}}, {"method": "HSE06", "charge": -4, "stable_for_fermi_levels_eV": null, "net_spin_μB": 1, "structure": "One Si lies between the sites, with 3 N at 1.85 to 1.89 Å. A 4-fold site of Si is empty, 1.02 Å from the Si. A 4-fold site of Si is empty, 2.09 Å from the Si. A 3-fold site of N is empty, 1.37 Å from the Si. Its largest moments, in μB, are 0.32 on Si and 0.27 on Si.", "energy_eV": {"HSE06": 1044.264}, "of_which_Kumagai_Oba_correction_eV": 3.931}, {"method": "HSE06", "charge": -5, "stable_for_fermi_levels_eV": null, "net_spin_μB": 0, "structure": "One Si lies between the sites, with 3 N at 1.61 to 1.85 Å and 1 Si at 2.43 Å. A 4-fold site of Si is empty, 2.19 Å from the Si. A 4-fold site of Si is empty, 1.17 Å from the Si. A 3-fold site of N is empty, 1.89 Å from the Si.", "energy_eV": {"HSE06": 1050.988}, "of_which_Kumagai_Oba_correction_eV": 5.905}], "search": {"charges_tried": [-5, -4, -3, -2, -1, 0, 1, 2, 3], "r2SCAN_relaxations_in_the_small_cell": 516, "r2SCAN_relaxations_in_the_main_cell": 59, "HSE06_relaxations": 31}, "host_crystal": {"lattice": "relaxed in r²SCAN", "primitive_cell_Å": ["0.0000 0.0000 -2.9056", "3.8027 -6.5865 0.0000", "-7.6055 0.0000 0.0000"], "atoms_Å": ["Si -4.0126 -3.9121 -2.1792", "Si 0.2099 -2.6744 -0.7264", "Si 1.3817 -5.4311 -0.7264", "Si -5.1844 -1.1554 -2.1792", "Si -2.2112 -1.5190 -2.1792", "Si -1.5916 -5.0676 -0.7264", "N -3.8027 -2.1955 -2.1792", "N 0.0000 -4.3910 -0.7264", "N -2.4278 -4.6168 -2.1792", "N -1.3750 -1.9697 -0.7264", "N -4.8211 -4.4109 -0.7264", "N 1.0184 -2.1756 -2.1792", "N 1.4094 -6.3806 -2.1792", "N -5.2121 -0.2059 -0.7264"], "static_permittivity_in_r2SCAN_xx_yy_zz": [7.7, 7.7, 7.7], "supercells": {"small": {"atoms": 84, "nearest_image_Å": 9.6}, "main": {"atoms": 168, "nearest_image_Å": 13.2, "matrix": [[0, 2, 1], [0, 1, -1], [-4, -1, 0]], "k_point": [0.105, -0.188, -0.292]}, "large": {"atoms": 336, "nearest_image_Å": 16.3}}}, "notes_on_the_results": {"notes_with_values_in_HSE06_unless_they_name_another_method": ["v_N–v_Si(+2) has another spin within 0.1 eV, so its spin is undecided.", "v_N–v_Si(-4) has a charge correction of 3.9 eV, so its energy is less sure.", "v_N–v_Si(+3) has a state in which atoms of the host have joined or left their sites to take the further holes, which isn't counted. It would lie under the less positive charges for a Fermi level below 0.72 eV.", "v_Si(-4) has a charge correction of 3.8 eV, so its energy is less sure.", "In r²SCAN, at some Fermi levels, the atoms of v_Si are lower as another defect of charge +2, which isn't counted. There: One N lies 0.34 Å from a 4-fold site of Si, with 2 N at 1.38 Å. A 3-fold site of N is empty, 1.83 Å from the N.", "v_Si(+1) has a state in which atoms of the host have joined or left their sites to take the further holes, which isn't counted. It would lie under the less positive charges for a Fermi level below 1.04 eV.", "v_Si(+2) has a state in which atoms of the host have joined or left their sites to take the further holes, which isn't counted. It would lie under the less positive charges for a Fermi level below 1.16 eV."]}, "run_times": ["search of many r²SCAN relaxations, four at a time, in the small cell, 15 runs (82 to 83 atoms): 471 to 1,887 s each on 16 vCPUs (AMD EPYC).", "r²SCAN relaxation, in the main cell, 60 runs: 33 to 409 s each on 8 vCPUs (AMD EPYC).", "HSE06 band edges, in the primitive cell (14 atoms): 13 s on 32 vCPUs (AMD EPYC).", "r²SCAN band edges, in the primitive cell, 2 runs (14 atoms): 4 to 16 s each on 32 vCPUs (AMD EPYC).", "HSE06 relaxation, in the main cell, 32 runs: 5 to 19 s each on one H100.", "r²SCAN relaxation, in the large cell: 35 s on 32 vCPUs (AMD EPYC).", "r²SCAN relaxation, in the large cell, 6 runs: 6 to 8 s each on one H100.", "PBE0 relaxation, in the main cell, 7 runs: 5 to 10 s each on one H100.", "PBE0 band edges, in the primitive cell (14 atoms): 11 s on 32 vCPUs (AMD EPYC)."]}